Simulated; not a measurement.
{"formula": "SrMg5P4", "space_group": "P-3m1", "property": "band gap under pressure", "method": {"name": "r²SCAN, from cells of slightly less and more volume with the shape and atoms relaxed, at 0 K", "program": "dft", "known_error": "In our tests of r²SCAN on nine mostly stiff crystals without moments, the gap's dE/d ln V was on average 1.0 eV from the measured one and its dE/dP 7 meV per GPa, though a soft crystal's error per GPa can be many times that."}, "notes": ["The remaining notes are on the crystal's structure and ground state.", "The gap in r²SCAN is typically 20 to 30% too narrow, by our tests."], "caution": "Some of these results are doubtful; see the notes after them.", "values": {"gap_slope_with_pressure_meV_per_GPa": -30.4, "gap_slope_with_log_volume_eV": 1.88, "least_direct_gap_slope_with_log_volume_eV": 0.59, "hydrostatic_bulk_modulus_GPa": 61.7}, "structure": {"cell": {"a": 4.221, "c": 13.795}, "sites": [["Sr", "1a", 0, 0, 0], ["Mg", "1b", 0, 0, 0.5], ["Mg", "2d", "1/3", "2/3", 0.1974], ["Mg", "2d", "1/3", "2/3", 0.666], ["P", "2d", "1/3", "2/3", 0.3894], ["P", "2d", "1/3", "2/3", 0.8585]], "relaxed_in": "r²SCAN", "starting_structure": "a calculated one, made by putting other elements into a structure from the Materials Project or the Crystallography Open Database and relaxing it with the learned potential PET-OMat"}, "ground_state": {"method": "r²SCAN", "program": "dft", "energy_above_hull_meV_per_atom": 25, "band_gap_eV": 1.61, "magnetic_order": "none"}, "notes_on_the_results": {"notes": ["With 2% less and more volume (steps of 0.02 in ln V), and the shape and atoms relaxed, the pressure changes by +1.28 and −1.18 GPa, which is a bulk modulus of 61.7 GPa. Each 1% of volume changes a by 0.30% and c by 0.39%.", "The r²SCAN gap changes by −38 meV when squeezed and by +37 meV when stretched, so dE/d ln V is 1.88 eV and dE/dP is −30.4 meV per GPa.", "The least direct gap changes by −13 meV when squeezed and by +10 meV when stretched, so its dE/d ln V is 0.59 eV and its dE/dP is −9.5 meV per GPa.", "A slope of under 1 eV in the volume is within the method's error, so even its sign is unsure."]}, "run_times": {"this_property": ["r²SCAN relaxation in a fixed cell, 5 runs (10 atoms, 225 k-points): from 6 s (2 steps) to 11 s (4 steps) on 16 vCPUs, summing to 37 s.", "r²SCAN single point with band energies, 3 runs (10 atoms, bands at 34 k-points): from 7 s (72 k-points) to 8 s (54 k-points) on 4 vCPUs (AMD EPYC), summing to 23 s.", "Together these used 11 vCPU-minutes."]}}